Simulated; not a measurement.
{"series": "on bare Ir(111): SiL₄ dissociates at its bond to L", "what_changes": "the ligand L", "about": "These values are gathered from the members' own records, and the series may have further members that aren't given here. A pair of members is compared in the methods that have both. The methods disagree on it if two put it in opposite orders, each by more than any stated margin, and it's otherwise too close to tell if one is within that margin. Signs are counted likewise. A percentage is null where the mean size is within the margin. Agreement between methods doesn't show that they're right.", "quantities": [{"quantity": "the largest rise on the whole way from the reactants to the products, any desorption included, in eV", "methods_and_checks": ["Plane-wave PAW DFT on slabs in the DFT code, with no zero-point terms. A learned potential proposed the structures, r²SCAN+rVV10 converged them, and any other method is a single point on those. This sort of step missed our check against measurements. Against 10 barriers from the gas to the dissociation of H₂, CH₄ and NH₃ on elemental metals, derived from experiments, r²SCAN+rVV10 was off by 0.34 eV on average (55% of their mean size), and too low in 9. Of 24 differences over 0.3 eV between those cases, r²SCAN+rVV10 had the right sign in 24, and was off by 0.26 eV (35%) on average. Most of the references are for a rigid face, where ours relaxes. That of H₂ on Ru is on the way in from the gas, where ours is a later saddle. No precursor was checked. RPBE has no dispersion term, so can put a state that dispersion binds, as it does a large adsorbed molecule, far too high. The methods' agreement is therefore also counted without it."], "members": [{"member": "Cl", "r²SCAN+rVV10": 0.01, "rev-vdW-DF2": 0.01, "RPBE": 0.8}, {"member": "H", "note": "No saddle was found. Its own record lists a doubt.", "r²SCAN+rVV10": 0.0}]}]}